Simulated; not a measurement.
{"formula": "Bi3Te2S", "space_group": "P-3m1", "property": "phonon spectrum", "method": {"name": "harmonic phonons by finite displacements in r²SCAN+rVV10", "program": "The DFT code for the forces and phonopy 4.13 for the interpolation, with our own scripts for the force constants and sums", "known_error": "In our tests on crystals that r²SCAN makes metals without moments, the entropy at 298 K was typically 2% from the measured one and at worst 13% too low (13 crystals), the highest optical frequency at Γ, without any longitudinal shift, typically 4% and at worst 14% (14), and the zone's boundary wasn't tested."}, "notes": ["The force constants are from frozen waves at 4 distinct wavevectors, on a superlattice that is at least 8 Å across. The softest waves were calculated again with more k-points.", "The electrons are smeared by 0.15 eV, which weakens any anomaly that comes from the Fermi surface.", "The sums over the modes are given whether or not the crystal survives to each temperature, and leave out anharmonicity, thermal expansion and the electrons' part.", "The k-points can move a metal's low modes far: in our tests a denser mesh raised one by half in one metal, and made a large imaginary one real in another.", "An instability that the Fermi surface causes between the calculated wavevectors could be missed, as could a weak one to a uniform strain.", "The Debye temperature is that of a Debye spectrum with the same mean frequency, and can lie far from the usual one, which rests on the sound waves.", "The dispersion's lines are in the reciprocal axes of the conventional cell, and run from Γ up to the wave that doubles the primitive cell. A point with * is interpolated, which is least sure for the lowest branches, and can make a real mode imaginary. On a superlattice under 10 Å across, a low mode with * can be off by half or more, as one was in our test of HfVGe.", "The vibrations are calculated without spin–orbit coupling, which can shift them with such heavy atoms.", "The remaining notes are on the crystal's structure and ground state.", "The ground state's two gaps alone don't show whether spin–orbit coupling has inverted the bands."], "caution": "Some of these results are doubtful; see the notes after them.", "structure": {"cell": {"a": 4.317, "c": 24.045}, "sites": [["Bi", "2c", 0, 0, 0.1038], ["Bi", "2d", "1/3", "2/3", 0.2764], ["Bi", "2d", "1/3", "2/3", 0.5354], ["Te", "2c", 0, 0, 0.3502], ["Te", "2d", "1/3", "2/3", 0.8092], ["S", "2d", "1/3", "2/3", 0.0529]], "relaxed_in": "r²SCAN+rVV10", "starting_structure": "a calculated one from the Materials Project"}, "values": {"has_imaginary_modes": false, "highest_frequency_cm-1": 213, "optical_frequencies_at_gamma_cm-1": [15, 15, 20, 20, 22, 29, 39, 39, 39, 39, 65, 68, 68, 68, 75, 75, 104, 104, 104, 104, 115, 115, 117, 125, 136, 143, 147, 171, 171, 192, 192, 202, 213], "frequencies_at_zone_boundary_cm-1": {"A": [10, 10, 10, 10, 13, 14, 21, 21, 31, 39, 39, 39, 39, 64, 68, 70, 70, 73, 73, 104, 104, 104, 104, 115, 115, 122, 124, 135, 145, 146, 170, 170, 192, 192, 204, 212], "L": [32, 33, 35, 37, 38, 40, 46, 51, 52, 57, 58, 61, 61, 76, 81, 82, 82, 91, 92, 100, 101, 104, 105, 109, 110, 112, 115, 125, 127, 128, 144, 167, 171, 187, 197, 209], "M": [33, 33, 34, 37, 38, 40, 46, 51, 52, 57, 58, 61, 61, 76, 80, 81, 82, 91, 92, 100, 100, 104, 105, 109, 110, 112, 115, 125, 127, 128, 144, 167, 171, 187, 197, 209]}, "dispersion_cm-1": {"(ζ, 0, 0)": {"ζ = 0": [0, 0, 0, 15, 15, 20, 20, 22, 29, 39, 39, 39, 39, 65, 68, 68, 68, 75, 75, 104, 104, 104, 104, 115, 115, 117, 125, 136, 143, 147, 171, 171, 192, 192, 202, 213], "ζ = 1/4*": [21, 27, 34, 36, 37, 39, 42, 42, 44, 48, 50, 57, 59, 74, 74, 83, 84, 88, 89, 100, 100, 104, 106, 112, 113, 116, 118, 129, 131, 133, 153, 170, 179, 189, 196, 206], "ζ = 1/2": [33, 33, 34, 37, 38, 40, 46, 51, 52, 57, 58, 61, 61, 76, 80, 81, 82, 91, 92, 100, 100, 104, 105, 109, 110, 112, 115, 125, 127, 128, 144, 167, 171, 187, 197, 209]}, "(ζ, ζ, 0)": {"ζ = 0": [0, 0, 0, 15, 15, 20, 20, 22, 29, 39, 39, 39, 39, 65, 68, 68, 68, 75, 75, 104, 104, 104, 104, 115, 115, 117, 125, 136, 143, 147, 171, 171, 192, 192, 202, 213], "ζ = 1/3*": [35, 35, 40, 40, 50, 52, 55, 58, 59, 61, 61, 69, 69, 83, 83, 93, 94, 94, 94, 97, 97, 104, 104, 108, 108, 115, 117, 117, 118, 118, 157, 166, 166, 184, 191, 191], "ζ = 1/2": [33, 33, 34, 37, 38, 40, 46, 51, 52, 57, 58, 61, 61, 76, 80, 81, 82, 91, 92, 100, 100, 104, 105, 109, 110, 112, 115, 125, 127, 128, 144, 167, 171, 187, 197, 209]}, "(0, 0, ζ)": {"ζ = 0": [0, 0, 0, 15, 15, 20, 20, 22, 29, 39, 39, 39, 39, 65, 68, 68, 68, 75, 75, 104, 104, 104, 104, 115, 115, 117, 125, 136, 143, 147, 171, 171, 192, 192, 202, 213], "ζ = 1/4*": [6, 6, 7, 13, 13, 19, 20, 20, 30, 39, 39, 39, 39, 64, 68, 69, 69, 74, 74, 104, 104, 104, 104, 115, 115, 119, 124, 136, 144, 147, 171, 171, 192, 192, 203, 213], "ζ = 1/2": [10, 10, 10, 10, 13, 14, 21, 21, 31, 39, 39, 39, 39, 64, 68, 70, 70, 73, 73, 104, 104, 104, 104, 115, 115, 122, 124, 135, 145, 146, 170, 170, 192, 192, 204, 212]}}, "density_of_states": {"bin_width_cm-1": 20, "percent_of_modes": [1, 13, 18, 8, 16, 19, 7, 3, 5, 7, 2]}, "mean_frequency_cm-1": 95, "mean_frequency_by_element_cm-1": {"Bi": 70, "Te": 92, "S": 172}, "debye_temperature_of_the_mean_frequency_K": 182, "widest_gap_cm-1": 0, "zero_point_energy_meV_per_atom": 17.6, "vibrational_free_energy_meV_per_atom": {"50 K": 16, "100 K": 7, "200 K": -26, "298 K": -71, "600 K": -253, "1000 K": -554}, "vibrational_entropy_J_per_K_mol_atoms": {"50 K": 10.7, "100 K": 23.1, "200 K": 38.8, "298 K": 48.5, "600 K": 65.7, "1000 K": 78.4}, "isochoric_heat_capacity_J_per_K_mol_atoms": {"50 K": 14.5, "100 K": 21.0, "200 K": 23.8, "298 K": 24.4, "600 K": 24.8, "1000 K": 24.9}, "isochoric_specific_heat_at_298_K_J_per_g_K": 0.16, "mean_on_site_force_constant_N_per_m": {"Bi": 78, "Te": 69, "S": 58}, "rms_displacement_along_one_axis_at_298_K_Å": {"Bi": 0.126, "Te": 0.105, "S": 0.115}, "rms_displacement_along_one_axis_at_0_K_Å": {"Bi": 0.039, "Te": 0.04, "S": 0.058}, "rms_displacement_by_axis_at_298_K_Å": {"Bi": {"c": 0.141, "perpendicular to c": 0.118}, "Te": {"c": 0.111, "perpendicular to c": 0.101}, "S": {"c": 0.127, "perpendicular to c": 0.108}}}, "ground_state": {"method": "r²SCAN+rVV10", "program": "dft", "energy_above_hull_meV_per_atom": 53, "magnetic_order": "none"}, "notes_on_the_results": {"notes": ["The zone's boundary is listed only where a wave doubles the cell. The softest mode there has 66% of its kinetic energy on Bi and 29% on Te, and moves the atoms mostly perpendicular to c. Bi moves furthest.", "The spectrum has no gap wider than 6 cm⁻¹.", "The displacements are rough, since they rest on long waves that slide layers, chains or molecules past one another.", "It's calculated as a metal, without LO–TO splitting, so if the real crystal has a gap, the top of each band of modes may be too low.", "The remaining notes are on the crystal's structure and ground state.", "Another structure of this formula, one built by analogy with a form of Bi₃Te₂Se, in space group P-3m1 too but with its atoms arranged differently, lies 48 meV per atom below the crystal.", "The ground state's bands, in r²SCAN+rVV10, touch or overlap only slightly, and that functional can close a real gap."]}, "run_times": {"this_property": ["r²SCAN+rVV10 single point, 50 runs: from 10 s (12 atoms, 200 k-points) to 4.4 min (24 atoms, 324 k-points) on 16 vCPUs, summing to 74 min.", "phonopy, phonon spectrum and thermal properties from given force constants (12 atoms): 2 s on 4 vCPUs (AMD EPYC).", "phonopy, phonon density of states from given force constants (12 atoms): 2 s on 4 vCPUs (AMD EPYC).", "phonopy, phonon dispersion from given force constants (12 atoms): 2 s on 4 vCPUs (AMD EPYC).", "Together these used 20 vCPU-hours."]}}